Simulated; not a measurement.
{"material": "amorphous SiO₂/largely crystalline HfO₂ with an oxide layer of 75% Sc and 25% Sm", "family": "dipole layers between amorphous silica and largely crystalline hafnia", "design": {"dopant": "Sm", "codopant": "Sc", "share": 75}, "added_cations_1e14_per_cm2": {"Sc": 5.44, "Sm": 1.81}, "method": "Learned potentials made this structure. NEP89 quenched the two films, and PET-MAD relaxed them, and then, with every mass set to 25 u, melted the middle of the stack at 5000 K, held it at 3200 K for 4.5 ps, cooled it to 1400 K in 9 ps and then to 100 K, and relaxed it. r²SCAN in our DFT code at 500 eV (PAW, Γ point, dipole correction) then relaxed it for up to 12 steps, towards 0.12 eV/Å. Atoms tagged 0 stayed where the potentials put them, and those tagged 2 moved as one body. The undoped stacks' and crystalline oxides' values were calculated beforehand in our DFT code, with the same PAW files. A threshold shift is the vacuum step of a blank, which is the same stack with a layer of HfO₂, less this stack's. The learned potential is poor for open 4f shells, so it melted Y in place of Sm, and only the DFT relaxation tells the two apart. There Sm is trivalent, with its 4f electrons held in the core, so their levels are left out of the gap.", "check_against_measurements": "This method missed its check: for six elements, differences between mean shifts were 0.32 V off, where 0.25 was allowed and predicting no change gives 0.44. That supports a large change's direction, and not its size. The other quantities are unchecked. Measured with Sc alone, in other stacks: −0.05 V for a whole film of its oxide, with fixed charge taken out (Adachi et al., ECS Transactions 11(4), 157, 2007). No measured shift was compared for Sm.", "limits": "There is no silicon channel, gate metal or fixed charge, and the layer was put at the interface by hand. The potentials have no explicit long-range electrostatics. PET-MAD's energies favour large dipoles more than r²SCAN's do, so it probably exaggerates differences between layers. The slab's free faces can set its gap. The melt's height is fixed by an assumed volume for each oxide, which the added thickness mostly repeats.", "note": "This is one small glass. Its step scatters from glass to glass by 0.6 to 1.2 V, depending on the layer, so only the mean of many is a prediction. A state's shares are as our DFT code divides it among the atoms, and another division would give other shares.", "caution": "Some of these results are doubtful; see the notes after them.", "zero_of_the_shifts": "The blank only adds HfO₂ to HfO₂, which should shift nothing, yet its vacuum step lies 0.26 ± 0.05 V from that of the stack with no layer, for an unknown cause. So the zero of these shifts is unsure by about that much, and those from the blank were mostly more negative than the measured ones. This layer's mean shift is negative from the blank and positive from the stack with no layer, so the calculation doesn't show which way it moves a threshold.", "threshold_shift_of_all_cells_V": {"mean": -0.193, "standard_error": 0.064, "cells": 128, "mean_from_the_stack_with_no_layer": 0.072}, "r2SCAN": {"vacuum_step_hafnia_less_silica_eV": -1.766, "slab_gap_eV": 3.92, "highest_filled_state_shares": {"O": 0.95, "Si": 0.02, "Hf": 0.0, "Sm": 0.02, "Sc": 0.01}, "lowest_empty_state_shares": {"O": 0.39, "Si": 0.0, "Hf": 0.47, "Sm": 0.01, "Sc": 0.12}, "threshold_shift_V": -0.158, "largest_force_left_eV_per_angstrom": 0.095, "dopants": {"Sc": {"effective_coordination_number": 5.19, "oxygen_bond_angstrom": 2.086, "share_of_its_oxygens_on_Si": 0.32, "share_of_its_oxygens_on_Hf": 0.74}, "Sm": {"effective_coordination_number": 4.41, "oxygen_bond_angstrom": 2.29, "share_of_its_oxygens_on_Si": 0.64, "share_of_its_oxygens_on_Hf": 0.45}}, "Si_O_Si_bridges": 41, "oxygens_on_one_Si": 14, "O_O_bonds": 0}, "structure_from_the_learned_potentials": {"cell_angstrom": [10.5, 10.5, 29.0], "elements": "O O O O O Si O Si O O O O Si O Si O Si O Si O O O O Si O Si Si Si O Si O O O Si O Si Si O Si Si O O Si O O Si O Si O O O O O O O Si Si O O O O Si O O O O O O Si O O Si O O O O Hf O Hf Hf Hf Hf O O O O O O O Hf O O O O O O Hf O Hf Hf O O O O O O Hf O O O O Hf O Hf O O O Hf O Hf O O O O Hf O O O O O Hf Hf Hf O O Hf Hf O O Hf O Hf Hf Hf Sm Sm O O O O Sc O Sc Sc O O O O O Sc O Sc Sc O", "tags": "11101000101010011001111111101001000111111101001000110011101000000100001011211122222121222121112122121111212211212121222222112212221211111211211211111111111111111111", "positions_angstrom": [[5.033, 1.439, 10.393], [2.401, 7.608, 9.843], [7.677, 7.089, 9.682], [7.817, 4.798, 8.056], [3.766, 3.777, 14.574], [1.522, 1.25, 6.305], [5.402, 3.393, 7.799], [4.64, 0.647, 6.436], [7.373, 0.163, 18.032], [2.52, 8.545, 5.485], [4.203, 4.142, 9.858], [1.077, 5.396, 6.786], [4.863, 0.084, 9.512], [9.558, 6.74, 8.017], [8.636, 4.002, 6.899], [9.83, 0.843, 9.503], [1.276, 7.491, 11.009], [3.071, 0.876, 6.191], [10.462, 2.067, 8.658], [6.197, 3.243, 13.963], [1.707, 7.611, 12.52], [8.376, 9.607, 10.586], [1.833, 10.032, 17.382], [0.091, 4.393, 10.727], [10.157, 3.537, 12.104], [2.37, 9.172, 16.059], [4.19, 0.813, 15.433], [1.106, 8.886, 6.202], [6.932, 8.075, 12.057], [4.436, 5.568, 5.804], [0.708, 10.421, 5.742], [0.578, 3.21, 9.732], [4.964, 9.688, 5.802], [10.241, 6.297, 6.597], [1.336, 2.779, 5.699], [9.998, 2.048, 12.941], [7.813, 7.772, 13.419], [10.182, 0.702, 12.027], [5.06, 3.044, 10.756], [9.86, 10.206, 10.723], [7.26, 8.402, 14.838], [9.095, 4.94, 10.269], [2.011, 4.146, 6.332], [4.354, 1.262, 13.884], [1.316, 8.785, 7.829], [4.153, 4.334, 8.283], [4.193, 3.161, 12.114], [5.995, 3.208, 6.274], [0.04, 7.7, 5.819], [4.352, 5.691, 7.424], [0.332, 8.877, 10.651], [3.836, 7.923, 18.405], [7.597, 3.036, 6.169], [9.241, 5.176, 5.93], [3.3, 10.044, 9.55], [4.626, 2.849, 13.606], [7.21, 8.485, 10.498], [9.753, 3.099, 7.64], [9.367, 8.158, 13.302], [5.626, 4.54, 5.41], [3.855, 8.33, 7.724], [4.02, 8.399, 6.094], [4.667, 7.1, 5.358], [5.421, 1.825, 5.67], [1.115, 1.322, 7.85], [5.91, 9.349, 9.896], [2.792, 3.655, 7.685], [5.012, 0.698, 8.02], [2.661, 8.774, 8.746], [3.067, 4.83, 5.29], [6.543, 3.578, 11.004], [8.626, 5.834, 8.985], [0.491, 2.019, 17.45], [4.066, 5.457, 18.232], [2.262, 1.979, 23.709], [2.213, 5.429, 20.024], [4.14, 9.486, 19.614], [9.126, 8.275, 19.733], [7.512, 8.376, 23.282], [2.26, 5.79, 22.187], [0.511, 8.378, 23.285], [0.512, 3.126, 23.284], [7.512, 6.903, 21.894], [2.218, 2.894, 19.531], [0.511, 9.628, 21.7], [9.307, 2.987, 19.496], [0.512, 1.655, 21.894], [5.762, 7.232, 23.708], [0.512, 4.378, 21.702], [5.654, 6.804, 18.426], [9.259, 9.67, 23.655], [4.204, 0.352, 18.173], [2.318, 4.932, 16.515], [2.191, 0.031, 19.898], [9.26, 1.979, 23.708], [5.841, 3.034, 19.727], [4.012, 8.376, 23.285], [7.51, 1.654, 21.894], [7.503, 2.398, 15.39], [5.761, 5.79, 22.186], [9.867, 9.987, 17.615], [4.14, 2.938, 17.817], [5.802, 5.531, 20.047], [1.209, 9.581, 14.947], [2.261, 7.23, 23.71], [9.272, 0.347, 19.978], [5.76, 0.541, 22.184], [9.261, 7.23, 23.71], [5.797, 0.277, 20.088], [0.812, 7.661, 18.744], [4.009, 4.376, 21.703], [2.52, 1.451, 18.061], [7.511, 9.627, 21.698], [0.367, 9.479, 19.352], [4.009, 9.626, 21.701], [0.208, 5.71, 14.394], [2.259, 9.671, 23.658], [2.26, 0.541, 22.185], [0.512, 6.904, 21.895], [9.261, 0.542, 22.183], [5.761, 1.98, 23.709], [5.76, 4.422, 23.66], [0.222, 5.19, 17.927], [9.305, 5.47, 20.102], [7.511, 3.126, 23.285], [4.011, 1.654, 21.895], [7.621, 5.591, 18.123], [4.011, 6.903, 21.898], [7.509, 4.377, 21.701], [2.258, 4.421, 23.661], [7.558, 4.142, 19.529], [9.262, 5.791, 22.185], [7.413, 9.376, 19.612], [8.826, 0.952, 15.898], [2.818, 1.534, 16.027], [4.164, 4.429, 16.369], [4.012, 4.078, 19.651], [9.261, 4.42, 23.658], [7.132, 8.152, 17.852], [9.066, 1.399, 18.157], [5.762, 9.672, 23.658], [0.549, 4.147, 19.626], [9.401, 6.749, 18.407], [4.011, 3.126, 23.286], [0.405, 4.201, 15.668], [7.782, 4.218, 12.546], [9.14, 7.296, 16.474], [3.863, 9.719, 15.613], [7.602, 6.135, 13.674], [5.681, 5.823, 16.346], [0.451, 0.703, 15.795], [0.84, 5.831, 10.818], [0.6, 7.574, 14.132], [5.824, 1.559, 18.285], [8.453, 2.226, 13.437], [5.637, 1.395, 16.065], [0.414, 2.14, 14.284], [7.502, 2.716, 17.624], [2.198, 7.586, 16.136], [7.623, 6.03, 15.747], [5.78, 8.227, 19.961], [2.258, 6.526, 17.884], [8.155, 9.186, 16.449], [8.455, 4.135, 15.52]]}, "structure_after_r2SCAN": {"cell_angstrom": [10.5, 10.5, 29.0], "elements": "O O O O O Si O Si O O O O Si O Si O Si O Si O O O O Si O Si Si Si O Si O O O Si O Si Si O Si Si O O Si O O Si O Si O O O O O O O Si Si O O O O Si O O O O O O Si O O Si O O O O Hf O Hf Hf Hf Hf O O O O O O O Hf O O O O O O Hf O Hf Hf O O O O O O Hf O O O O Hf O Hf O O O Hf O Hf O O O O Hf O O O O O Hf Hf Hf O O Hf Hf O O Hf O Hf Hf Hf Sm Sm O O O O Sc O Sc Sc O O O O O Sc O Sc Sc O", "tags": "11101000101010011001111111101001000111111101001000110011101000000100001011211122222121222121112122121111212211212121222222112212221211111211211211111111111111111111", "positions_angstrom": [[5.032, 1.4, 10.388], [2.395, 7.607, 9.85], [7.635, 7.05, 9.648], [7.817, 4.798, 8.056], [3.408, 3.499, 14.471], [1.522, 1.25, 6.305], [5.402, 3.393, 7.799], [4.64, 0.647, 6.436], [7.131, -0.079, 17.89], [2.52, 8.545, 5.485], [4.175, 4.135, 9.853], [1.077, 5.396, 6.786], [4.835, 0.067, 9.492], [9.558, 6.74, 8.017], [8.636, 4.002, 6.899], [9.787, 0.823, 9.449], [1.222, 7.454, 10.963], [3.071, 0.876, 6.191], [10.462, 2.067, 8.658], [5.913, 3.057, 13.949], [1.552, 7.566, 12.502], [8.3, 9.556, 10.48], [1.585, 9.752, 17.274], [0.05, 4.349, 10.726], [10.06, 3.411, 12.046], [2.101, 8.935, 15.92], [3.925, 0.551, 15.278], [1.106, 8.886, 6.202], [6.782, 8.052, 11.962], [4.436, 5.568, 5.804], [0.708, 10.421, 5.742], [0.576, 3.187, 9.732], [4.964, 9.688, 5.802], [10.241, 6.297, 6.597], [1.336, 2.779, 5.699], [9.83, 1.915, 12.838], [7.575, 7.771, 13.366], [10.059, 0.579, 11.955], [4.995, 3.003, 10.737], [9.786, 10.135, 10.617], [7.006, 8.546, 14.686], [9.07, 4.927, 10.272], [2.011, 4.146, 6.332], [4.088, 1.05, 13.74], [1.316, 8.785, 7.829], [4.153, 4.334, 8.283], [4.022, 3.05, 12.028], [5.995, 3.208, 6.274], [0.04, 7.7, 5.819], [4.352, 5.691, 7.424], [0.254, 8.806, 10.567], [3.565, 7.655, 18.25], [7.597, 3.036, 6.169], [9.241, 5.176, 5.93], [3.267, 10.057, 9.539], [4.368, 2.646, 13.515], [7.129, 8.445, 10.422], [9.753, 3.099, 7.64], [9.148, 8.063, 13.253], [5.626, 4.54, 5.41], [3.855, 8.33, 7.724], [4.02, 8.399, 6.094], [4.667, 7.1, 5.358], [5.421, 1.825, 5.67], [1.115, 1.322, 7.85], [5.846, 9.302, 9.814], [2.792, 3.655, 7.685], [5.012, 0.698, 8.02], [2.661, 8.774, 8.746], [3.067, 4.83, 5.29], [6.457, 3.559, 11.029], [8.626, 5.834, 8.985], [0.257, 1.753, 17.382], [3.821, 5.178, 18.109], [1.995, 1.638, 23.558], [1.938, 5.129, 19.869], [3.872, 9.203, 19.466], [8.849, 7.994, 19.555], [7.244, 8.035, 23.131], [1.993, 5.449, 22.036], [0.244, 8.036, 23.133], [0.244, 2.785, 23.133], [7.244, 6.562, 21.743], [1.972, 2.596, 19.424], [0.243, 9.287, 21.548], [9.027, 2.706, 19.374], [0.245, 1.314, 21.743], [5.495, 6.89, 23.557], [0.245, 4.037, 21.55], [5.391, 6.539, 18.301], [8.992, 9.329, 23.504], [3.949, 0.075, 18.035], [2.112, 4.772, 16.354], [1.937, -0.266, 19.774], [8.993, 1.638, 23.557], [5.578, 2.738, 19.562], [3.745, 8.035, 23.134], [7.243, 1.312, 21.743], [7.251, 2.18, 15.265], [5.493, 5.449, 22.035], [9.626, 9.744, 17.476], [3.853, 2.669, 17.66], [5.557, 5.228, 19.902], [0.951, 9.389, 14.823], [1.994, 6.888, 23.559], [9.013, 0.053, 19.833], [5.493, 0.2, 22.032], [8.994, 6.888, 23.558], [5.534, -0.026, 19.931], [0.558, 7.384, 18.617], [3.742, 4.035, 21.552], [2.264, 1.171, 17.933], [7.243, 9.286, 21.547], [0.108, 9.204, 19.2], [3.742, 9.285, 21.55], [-0.127, 5.516, 14.087], [1.991, 9.33, 23.507], [1.993, 0.2, 22.034], [0.244, 6.563, 21.744], [8.994, 0.2, 22.032], [5.494, 1.639, 23.558], [5.493, 4.081, 23.509], [-0.02, 4.896, 17.776], [9.048, 5.174, 19.946], [7.244, 2.784, 23.133], [3.744, 1.313, 21.744], [7.36, 5.346, 17.975], [3.744, 6.562, 21.747], [7.242, 4.036, 21.55], [1.991, 4.08, 23.51], [7.283, 3.866, 19.369], [8.994, 5.449, 22.034], [7.135, 9.088, 19.452], [8.621, 0.777, 15.799], [2.541, 1.242, 15.894], [3.929, 4.187, 16.223], [3.747, 3.778, 19.499], [8.993, 4.078, 23.506], [6.804, 7.918, 17.681], [8.818, 1.147, 18.026], [5.494, 9.33, 23.506], [0.292, 3.828, 19.474], [9.181, 6.459, 18.274], [3.744, 2.784, 23.134], [0.2, 4.015, 15.454], [7.735, 4.235, 12.583], [8.87, 7.061, 16.357], [3.591, 9.458, 15.447], [7.289, 6.164, 13.697], [5.39, 5.604, 16.215], [0.223, 0.504, 15.658], [0.819, 5.78, 10.788], [0.354, 7.398, 14.031], [5.56, 1.279, 18.116], [8.287, 2.083, 13.343], [5.366, 1.12, 15.927], [0.234, 1.957, 14.188], [7.245, 2.491, 17.466], [1.87, 7.355, 15.986], [7.345, 5.806, 15.706], [5.509, 7.928, 19.834], [2.026, 6.283, 17.754], [7.918, 9.006, 16.344], [8.147, 3.965, 15.328]]}, "notes_on_the_results": {"known_limit": "Where our DFT code holds a lanthanide's 4f shell in the core, it uses pslibrary's PAW files with an added f projector. That projector was set by agreement with VASP, so a repeat in VASP isn't wholly independent. "}, "run_times": ["melt and quench of 2 cells with the learned potential PET-MAD, 64 runs (164 atoms): 2,531 to 5,647 s each on 4 vCPUs (AMD EPYC, Intel Xeon).", "r²SCAN relaxation in our DFT code, 128 runs (164 atoms): 131 to 772 s each on 16 vCPUs (AMD EPYC, Intel Xeon).", "HSE06 single point in our DFT code, 4 runs (164 atoms): 539 to 1,003 s each on 16 vCPUs (AMD EPYC, Intel Xeon)."]}